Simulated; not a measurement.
{"formula": "Ba5Sr2MgZn2", "space_group": "P4/mbm", "property": "electric field gradients and quadrupole couplings", "method": {"name": "r²SCAN", "program": "dft", "known_error": "In our tests on 74 crystals, none a known magnet or with a U, 83 quadrupole couplings lay typically 10% from the measured ones, but small ones can be far off, and in four salts with nearly degenerate d orbitals Fe's Mössbauer splittings were mostly 1.6 to 3 times too large."}, "notes": ["The gradients are for atoms at rest. Vzz is the tensor's principal value of largest size. A coupling is the size of eQVzz/h, for the isotope's tabulated quadrupole moment Q (Stone, IAEA, INDC(NDS)-0833, 2021). A site's number counts its element's sites in the structure's order."], "caution": "Some of these results are doubtful; see the notes after them.", "values": {"sites": {"Ba1": {"Vzz_1e21_V_per_m2": 3.62, "asymmetry": 0.08, "isotope": "137Ba", "quadrupole_coupling_size_MHz": 20.7, "highest_NQR_line_MHz": 10.3}, "Ba2": {"Vzz_1e21_V_per_m2": 3.57, "asymmetry": 0.85, "isotope": "137Ba", "quadrupole_coupling_size_MHz": 20.4, "highest_NQR_line_MHz": 11.3}, "Sr": {"Vzz_1e21_V_per_m2": 1.68, "asymmetry": 0.95, "isotope": "87Sr", "quadrupole_coupling_size_MHz": 12.4, "highest_NQR_line_MHz": 1.9}, "Mg": {"Vzz_1e21_V_per_m2": -0.3, "asymmetry": 0.42, "isotope": "25Mg", "quadrupole_coupling_size_MHz": 1.46, "highest_NQR_line_MHz": 0.424}, "Zn": {"Vzz_1e21_V_per_m2": -2.48, "asymmetry": 0.86, "Vzz_axis": "at right angles to c (towards a neighbouring Sr)", "isotope": "67Zn", "quadrupole_coupling_size_MHz": 7.31, "highest_NQR_line_MHz": 1.98}}}, "structure": {"cell": {"a": 14.569, "c": 4.462}, "sites": [["Ba", "2c", 0, 0.5, 0.5], ["Ba", "8j", 0.0552, 0.2053, 0.5], ["Sr", "4g", 0.1885, 0.6885, 0], ["Mg", "2a", 0, 0, 0], ["Zn", "4g", 0.3668, 0.8668, 0]], "relaxed_in": "r²SCAN", "starting_structure": "a calculated one from the Alexandria database"}, "ground_state": {"method": "r²SCAN", "program": "dft", "energy_above_hull_meV_per_atom": 32, "magnetic_order": "antiferromagnetic"}, "notes_on_the_results": {"notes": ["At Ba1, Ba2, Sr and Mg, a coarser mesh of k-points may change the gradient by up to a quarter, or by 0.04 × 10²¹ V/m² where it is small.", "The gradients are those of the magnetic state, whose order, uneven filling of the orbitals or slight distortion can give a site a gradient or an asymmetry that the structure's symmetry forbids. Where it makes a site's atoms differ, the largest is given. Vzz runs from −3.32 to +3.57 at Ba2. An NQR line leaves out the hyperfine field of that order, which would split it.", "Where the asymmetry is near 1, Vzz's sign and axis say little.", "The remaining notes are on the crystal's structure and ground state.", "Only some starts reach its moments, and DFT often gives such a metal moments that the real one lacks, so this one's may not be real.", "In its magnetic order, a distortion strains the crystal by up to 1.0% and shifts atoms by up to 0.05 Å, which is averaged out in the structure that is given."]}, "run_times": {"this_property": ["r²SCAN single point with electric field gradients (20 atoms, 224 k-points, spin-polarised): 37 min on 32 vCPUs (Intel Xeon).", "r²SCAN single point with electric field gradients (20 atoms, 108 k-points, spin-polarised): 52 min on 16 vCPUs (Intel Xeon).", "Together these used 34 vCPU-hours."]}}